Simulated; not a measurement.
{"formula": "CdSnSbP", "space_group": "Cc", "property": "point defect", "of": {"defect": "Nb on Sn's site"}, "method": {"name": "r²SCAN+rVV10 supercell at one k-point, searched from several starting structures in PBEsol, corrected for its size, and set against HSE06's band edges", "program": "VASP 6.6.1, with our DFT code for the band edges and the permittivity, and pydefect 0.10.1 for the correction", "known_error": "Twenty donors' levels were 0.15 eV from measured ones on average, but the seven deeper than 0.1 eV were 0.4 off and the worst 1.4; formation energies were 0.5 eV off for Schottky and Frenkel pairs, nearly all in halides, and a like calculation of neutral oxygen vacancies was 0.8 eV off."}, "notes": ["Where Nb has a partly filled d or f shell, its levels are less sure, since r²SCAN misplaces such a shell."], "caution": "Some of these results are doubtful; see the notes after them.", "values": {"host_band_gap_eV": 0.59, "stable_charges": [1, 0], "transition_levels": [{"charges": "+1/0", "above_valence_band_eV": 0.12, "below_conduction_band_eV": 0.46}], "formation_energy_with_fermi_level_at_valence_band_top_eV": {"+1": 2.52, "0": 2.64, "-1": 3.28, "-2": 4.71}, "formation_energy_with_fermi_level_in_mid_gap_eV": 2.64, "growth_for_these_energies": {"favours_the_defect": "most", "chemical_potentials_from_elements_at_0_K_eV": {"Nb": -1.98, "Sn": 0.0}, "in_equilibrium_with": ["the phases into which the crystal would decompose, in its place", "solid CdSnP₂ from the Materials Project", "solid CdSnSb₂ from the Materials Project", "solid CdSb from the Materials Project", "solid NbP from the Materials Project"]}, "unpaired_electrons": {"+1": 0, "0": 1}}, "structure": {"cell": {"a": 8.801, "b": 8.81, "c": 7.432, "beta": 125.24}, "sites": [["Cd", "4a", 0, 0.1485, 0], ["Sn", "4a", 0.0355, 0.3877, 0.5012], ["Sb", "4a", 0.1457, 0.121, 0.7504], ["P", "4a", 0.1446, 0.3806, 0.251]], "relaxed_in": "r²SCAN+rVV10", "starting_structure": "a calculated one from the Open Quantum Materials Database"}, "ground_state": {"method": "r²SCAN+rVV10", "program": "our DFT code", "energy_above_hull_meV_per_atom": 20, "magnetic_order": "none"}, "notes_on_the_results": {"notes": ["Charges from +1 to −3 were calculated, in a supercell of 48 atoms whose images lie 11.5 Å apart. There, at one mean-value k-point, away from Γ, VASP relaxed 21 defect structures with PBEsol, and then, with r²SCAN+rVV10, the best at each charge that the defect held. A relaxation stops, often at its first step in the second functional, once it is predicted to gain under 4 meV more in the first or 8 meV in the second, and that gain is counted. One that runs out of steps may have up to 50 meV left. The size correction (after Kumagai and Oba) uses a static permittivity of 13.7 to 14.7 by axis, from our DFT code's perturbation theory with r²SCAN. That functional gives this crystal a direct gap of only 0.31 eV, so the permittivity is a rough one, from a coarse k-mesh that avoids the points of high symmetry.", "Aligned by the mean electrostatic potential, HSE06's valence-band top lies 0.17 eV below r²SCAN+rVV10's, and its conduction-band bottom 0.14 eV above r²SCAN+rVV10's, whose gap is 0.29 eV with the supercell's settings. These values leave out spin–orbit coupling, which narrows the ground state's gap by 0.07 eV. Unless it is said below, a deep level stays put while those edges move, so its depth changes by that edge's shift.", "No negative state was found to be stable in the gap (though the crossing (0/−1) lies only 0.05 eV inside the conduction band).", "At a charge of +1, it has 2 P at 2.42 Å and 2 Sb at 2.70 Å, where Sn had 2 P at 2.54 Å and 2 Sb at 2.80 Å. At a charge of 0, with one unpaired electron and 77% of the atoms' spin on one Nb, it has 2 P at 2.43 Å and 2 Sb at 2.72 Å, where Sn had 2 P at 2.54 Å and 2 Sb at 2.80 Å.", "These energies put the crystal 20 meV per atom above its competing phases of other formulas, which is within the functional's error, so it is taken as level with them, which narrows the chemical potentials' range or fixes them.", "With the Fermi level at the valence-band top, the formation energy is 6.55 eV at a charge of −3. By these runs that charge is never stable, and in a larger cell the defect may not keep it.", "The level (+1/0) lies inside r²SCAN's own valence band, and would leave the gap if it moved with that edge to HSE06's. Only the nearest neighbours are listed, so longer bonds may be left out.", "The remaining notes are on the crystal's structure and ground state.", "In r²SCAN+rVV10, a gap as narrow as this crystal's is often half the real one, or less."]}, "run_times": {"this_property": ["Our DFT code, r²SCAN single point, 2 runs (8 atoms): 9 s (36 k-points) and 16 s (180 k-points) on 4 vCPUs (Intel Xeon 6975P-C).", "Our DFT code, r²SCAN single point with band energies, 5 runs (8 atoms): from 8 s (100 k-points, bands at 1 k-point) to 52 s (100 k-points, bands at 177 k-points) on 4 vCPUs, summing to 1.8 min.", "Our DFT code, HSE06 single point with band energies (8 atoms, 75 k-points, bands at 4 k-points): 2.3 min on 16 vCPUs (AMD EPYC).", "Our DFT code, r²SCAN DFPT permittivity and Born charges with their ground state (8 atoms, 32 k-points): 2.9 min on 4 vCPUs (AMD EPYC 9R45).", "Our DFT code, r²SCAN DFPT Γ-point phonons with their ground state (8 atoms, 32 k-points): 21 min on 4 vCPUs (AMD EPYC 9R45).", "pydefect, finite-size charge corrections, 30 runs: 2 to 3 s each on 4 vCPUs (AMD EPYC), summing to 87 s.", "Its runs, timed or not, include those on the perfect crystal, and any on an element, but not those behind its hull of competing phases."]}}